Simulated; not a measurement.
{"step": "As• + H₂ → As–H + H", "site": "a dangling bond on As, backed by two Ga", "place": "0.7 Å into the GaAs from interface 1, the upper As-terminated (001) face of GaAs under Al₂O₃", "stack": "Al₂O₃ on As-terminated GaAs(001)", "series": ["a molecule that passivates one dangling bond and frees an H atom (at H106, a dangling bond on As, backed by two Ga) in a stack of Al₂O₃ on As-terminated GaAs(001), by the molecule", "the step X• + H₂ → X–H + H (X is the site's own atom), at the dangling bonds in a stack of Al₂O₃ on As-terminated GaAs(001)"], "model": "The clean cell has 242 atoms and is 11.3 × 11.3 Å in the plane. It repeats 19 Å of GaAs and 12 Å of amorphous Al₂O₃, with no vacuum. The cell is a periodic stack of 19 Å of GaAs(001), at its own r²SCAN lattice in the plane, and 12 Å of amorphous Al₂O₃, of about 3.1 g/cm³. The channel's two faces have 12 As–Al and 4 As–H bonds, and 4 As–As between their own atoms. The film has just enough oxygen to close every shell. The learned potentials NEP89 and PET-MAD melted the film and cooled it over about 110 ps, with restraints that kept the faces' chosen bonds, the layers and a small dipole, and kept it from crystallising. It was chosen from several such quenches for a clean gap and a weak field in the channel, in r²SCAN. r²SCAN made and undid 24 defects in it, to let it settle, and relaxed its atoms and its period. A real interface has many local structures, and this is only one model. Its faces' As was allowed to bond to the film's metal but not to O, which sets a large dipole. Eight As atoms there are threefold. In HSE06 the film's bands, and probably its defects' levels with them, lie 1.0 eV lower against the channel than on a cation-terminated (001) face, and the barrier for electrons is 0.4 eV in place of 1.4. Measured barriers are nearer the latter.", "method": "Plane-wave PAW DFT in our DFT code, with waves that fade out about a cutoff of 510 eV and end at 561, the one k-point (¼, ¼, ¼) and 0.01 eV of Gaussian smearing. A model of springs sketched routes for this step, with its possible partners and the sides from which they meet. A learned potential followed those, and proposed 4 routes. The meta-GGA r²SCAN took a single point at each one's top, and relaxed the ends of the lowest 2, with all atoms free in a fixed lattice. It ran a climbing-image nudged elastic band of five inner images on 2 of them, and the one with about the lowest top is given, with a preference for the named bonds and for low ends. The screened hybrid HSE06 then relaxed that route's ends and band again. The values in the double range-separated hybrid HISS and the long-range corrected hybrid LC-ωPBE are single points on HSE06's structures. The values in r²SCAN+rVV10 and the GGA RPBE are single points on r²SCAN's structures. The periodic images of each stage's fitted dipole are removed by this study's own model of layered dielectrics. Every functional's start, top and end were solved with a search for lower electronic states. This is one step at one site of one model, and another mechanism can be lower. The energies have no vibrations, tunnelling or temperature.", "known_errors": "Against 10 measured activation energies of H₂'s reaction with dangling bonds and of the H's loss, with zero-point terms, HSE06 was 0.35 eV off on average (16% of their size). That missed our marks, but beat predicting no change between like cases. The others' mean misses were: HISS 0.36 eV (17%), r²SCAN 0.39 eV (18%). At the Si and Ge of a channel, its barriers counted from H₂ in the gas were on average 0.33 eV too low (21%), and its energies to free an H atom 0.48 eV too high (18%). Some of the measured barriers count from H₂ dissolved in the oxide, which could move that first error by 0.1 eV (6%) either way. Those are all in Si, SiGe, SiC or SiO₂, and no other material's, passivant's or step's energy was checked. In 162 cases drawn at random, a wider search from another seed found a top over 0.1 eV lower in r²SCAN for 11, by up to 1.05 eV (65% of its barrier). In 124 cases, VASP's r²SCAN barrier on the same structures differed by 0.01 eV on average (0.9%). A site alone was relaxed once from the clean stack's structure, with no search for lower forms. ", "notes": ["In HSE06 and r²SCAN the H that is given off ends bonded to Al134 and Al242, and not as a free atom.", "The two paths differ in whether As101–Al144 changes, so some of the functionals' spread may come from that.", "In HSE06, HISS, LC-ωPBE, r²SCAN, r²SCAN+rVV10 and RPBE the end has spin or a change of bonds elsewhere in the stack. Its energy then depends on this thin cell, so no barrier or reaction energy uses it."], "conventions": "The reaction energy is the end's less the start's. Each is this route's own local minimum, with the reactants or the products side by side, and their lowest form can lie well under it. Atoms keep their numbers in the clean stack, but for added ones and the site's own H, which follow those, and z runs across the layers. Each near atom is given in one periodic image, so a bond may cross the cell's edge. An IAO charge is an atom's charge in our DFT code's intrinsic atomic orbitals.", "bonds_in_HSE06": {"broken": ["As101–Al144", "Al165–O186", "H243–H244"], "formed": ["As101–H243", "Al134–H244", "Al242–H244"]}, "barrier_eV": {"HSE06": 0.53, "HISS": 0.58, "LC-ωPBE": 0.63, "r²SCAN": 0.45, "r²SCAN+rVV10": 0.46, "RPBE": 0.48}, "eV over the neutral dangling bond alone and H₂ in the gas": {"start": {"HSE06": 0.23, "HISS": 0.17, "LC-ωPBE": 0.14, "r²SCAN": 0.19, "r²SCAN+rVV10": 0.1, "RPBE": 0.56}, "top": {"HSE06": 0.76, "HISS": 0.75, "LC-ωPBE": 0.77, "r²SCAN": 0.64, "r²SCAN+rVV10": 0.55, "RPBE": 1.04}}, "eV over the neutral passivated site alone and a free H atom": {"start": {"HSE06": -1.46, "HISS": -1.44, "LC-ωPBE": -1.32, "r²SCAN": -1.6, "r²SCAN+rVV10": -1.66, "RPBE": -1.4}, "top": {"HSE06": -0.93, "HISS": -0.86, "LC-ωPBE": -0.7, "r²SCAN": -1.15, "r²SCAN+rVV10": -1.2, "RPBE": -0.92}}, "reaction_energy_between_the_separated_parts_eV": {"HSE06": 1.69, "HISS": 1.61, "LC-ωPBE": 1.47, "r²SCAN": 1.79, "r²SCAN+rVV10": 1.76, "RPBE": 1.95}, "agreement_of_the_functionals": {"spread_of_the_barrier": "0.18 eV, or 34% of HSE06's barrier"}, "paths": {"HSE06": {"distance_along_it_angstrom": [0.0, 0.18, 0.86, 1.33, 2.13, 2.84, 3.49], "uncorrected_energy_eV": [0.0, 0.01, 0.19, 0.53, 0.25, 0.19, 0.08], "lengths_angstrom": {"As101–Al144": [2.82, 2.82, 2.94, 3.03, 3.12, 3.18, 3.26], "As101–H243": [2.63, 2.54, 2.15, 1.71, 1.52, 1.53, 1.53], "Al134–H244": [2.24, 2.23, 2.07, 1.76, 1.62, 1.65, 1.7], "Al165–O186": [2.01, 2.01, 2.03, 2.05, 2.13, 2.21, 2.42], "Al242–H244": [3.33, 3.33, 3.27, 3.16, 2.94, 2.31, 1.83], "H243–H244": [0.76, 0.77, 0.8, 1.19, 1.98, 2.42, 2.78]}}, "r²SCAN": {"distance_along_it_angstrom": [0.0, 0.06, 1.22, 1.75, 2.02, 2.71, 3.36], "uncorrected_energy_eV": [0.0, 0.0, 0.45, 0.28, 0.24, 0.19, 0.07], "lengths_angstrom": {"As101–H243": [2.61, 2.64, 1.71, 1.53, 1.52, 1.53, 1.53], "Al134–H244": [2.23, 2.25, 1.75, 1.63, 1.63, 1.65, 1.7], "Al165–O186": [2.02, 2.02, 2.07, 2.11, 2.14, 2.23, 2.46], "Al242–H244": [3.32, 3.3, 3.17, 3.06, 2.95, 2.32, 1.83], "H243–H244": [0.76, 0.76, 1.18, 1.77, 1.99, 2.4, 2.75]}}}, "hydrogen's_vibrations_in_r²SCAN": {"moving_atoms_with_all_others_held": ["H243", "H244"], "harmonic_modes_per_cm": {"start": [330, 375, 482, 540, 791, 4010], "top": ["733i", 620, 783, 953, 1077, 1370], "end": [518, 578, 813, 1285, 1520, 2065], "H₂ in the gas": [4437]}, "zero_point_energy_to_add_eV": {"barrier": {"H": -0.107, "D": -0.076}, "top_over_H₂_in_the_gas": {"H": 0.02, "D": 0.02}, "reverse_barrier": {"H": -0.122, "D": -0.087}, "reaction_energy": {"H": 0.015, "D": 0.011}}}, "rates": {"about": "Estimates as (kT/h) exp(−barrier/kT), with any zero-point term above, and with no entropy or tunnelling. They are for atoms that already lie as at that end, so the supply of a reactant isn't in them. A barrier under 0.15 eV has none, nor has a path with no top between its ends, or an end that is held or that lies over a dip. The isotope ratio is from the harmonic partition functions of the modes above. An error of 0.1 eV is a factor of 18 at 125 °C, and of 6 at 400 °C.", "forward at 125 °C": {"log10_per_second": {"HSE06": 7.6, "HISS": 6.9, "LC-ωPBE": 6.3, "r²SCAN": 8.6, "r²SCAN+rVV10": 8.5, "RPBE": 8.2}, "spread_in_decades": 2.3, "rate_over_that_with_D_for_every_moving_H": 3.8}, "forward at 400 °C": {"log10_per_second": {"HSE06": 10.0, "HISS": 9.6, "LC-ωPBE": 9.2, "r²SCAN": 10.6, "r²SCAN+rVV10": 10.5, "RPBE": 10.4}, "spread_in_decades": 1.4, "rate_over_that_with_D_for_every_moving_H": 2.6}}, "electrons_in_HSE06": {"gap of GaAs, eV": 1.25, "start": {"iao_charges": {"H243": 0.05, "H244": 0.0, "As101": -0.24}, "hirshfeld_spins": {"As101": 0.41, "As104": 0.23}, "localised orbitals over the valence edge of GaAs": [{"eV": 0.37, "spin": "up", "filling": 1.0, "largest_shares": {"As101": 0.29, "As104": 0.26, "H243": 0.07}}, {"eV": 1.47, "spin": "down", "filling": 0.0, "largest_shares": {"As101": 0.28, "As104": 0.17, "H243": 0.07}}]}, "top": {"iao_charges": {"H243": 0.06, "H244": -0.2, "As101": -0.2}, "hirshfeld_spins": {"As104": 0.44, "As101": 0.13}, "localised orbitals over the valence edge of GaAs": [{"eV": 0.57, "spin": "down", "filling": 0.0, "largest_shares": {"As104": 0.38, "As101": 0.1, "H243": 0.08, "H244": 0.07}}]}, "end": {"iao_charges": {"H243": -0.02, "H244": -0.24, "As101": -0.15}, "hirshfeld_spins": {"As104": 0.68}}}, "ends_in_HSE06": {"start": [{"atom": "H243", "bonds_angstrom": {"H244": 0.764}}, {"atom": "H244", "bonds_angstrom": {"H243": 0.764}}, {"atom": "As101", "bonds_angstrom": {"Ga93": 2.447, "Ga94": 2.494, "Al144": 2.817}, "bond_angles_degrees": [101.9, 122.3, 135.8]}], "end": [{"atom": "H243", "bonds_angstrom": {"As101": 1.531}}, {"atom": "H244", "bonds_angstrom": {"Al134": 1.703, "Al242": 1.83}, "bond_angles_degrees": [100.6]}, {"atom": "As101", "bonds_angstrom": {"H243": 1.531, "Ga93": 2.45, "Ga94": 2.47}, "bond_angles_degrees": [92.6, 93.7, 105.2]}]}, "near_atoms_in_HSE06_angstrom": {"start": {"H244": [-0.5, 0.12, -0.22], "H243": [0.23, -0.07, -0.3], "Al134": [-0.25, -0.12, 1.98], "O188": [0.62, -1.66, 1.57], "O112": [0.79, 1.35, 1.88], "O183": [-1.98, 0.08, 1.74], "As101": [2.56, -1.08, -0.99], "As98": [-1.1, 2.55, -1.13], "Al242": [-0.46, -2.99, 0.96], "Ga90": [-1.96, 0.65, -2.56], "As97": [-2.88, -1.26, -1.15], "As100": [-1.03, -2.99, -1.39], "Ga93": [0.98, -2.05, -2.58], "Al234": [2.55, 1.15, 2.26], "Al144": [2.57, -1.79, 1.74], "O201": [-0.29, -0.21, 3.77], "O155": [-2.14, -2.94, 1.63], "Al127": [-3.22, -1.34, 1.89], "O237": [3.57, -0.31, 2.03], "As82": [-0.45, -0.67, -4.02], "Ga95": [0.75, 3.44, -2.52], "Ga94": [3.81, 0.53, -2.42], "O186": [3.71, -3.12, 1.6], "As104": [4.85, -3.07, -1.39], "Al165": [3.18, -4.0, 3.32]}, "top, those over 0.1 Å from the start": {"H244": [0.0, 0.0, 0.0], "H243": [1.08, -0.22, -0.45], "Al134": [-0.23, -0.06, 1.74], "O188": [0.7, -1.71, 1.62], "As101": [2.46, -1.03, -1.05], "Al144": [2.55, -1.81, 1.88], "O201": [-0.26, -0.18, 3.66], "As104": [4.92, -3.17, -1.4]}, "end, those over 0.1 Å from the start": {"H244": [-0.72, -1.03, 0.44], "H243": [1.38, 0.25, -0.84], "Al134": [-0.27, -0.2, 1.86], "O188": [0.92, -1.71, 1.76], "O183": [-2.05, 0.2, 1.85], "As101": [2.39, -0.87, -1.12], "Al242": [-0.39, -2.76, 0.95], "Ga93": [0.9, -2.04, -2.67], "Al144": [2.68, -1.85, 1.98], "O155": [-2.09, -2.86, 1.67], "As82": [-0.48, -0.67, -4.12], "Ga94": [3.79, 0.59, -2.53], "O186": [3.82, -3.03, 1.48], "As104": [5.28, -3.51, -1.48], "Al165": [3.19, -4.12, 3.54]}}, "other_routes_in_r²SCAN": ["Its top lies 0.58 eV under the given one's, and in it As101–As104 also breaks."], "run_times": ["r²SCAN relaxation in our DFT code (242 atoms): 146 s on 16 vCPUs (AMD EPYC).", "r²SCAN single point with a search for lower states in our DFT code, 4 runs (241 to 243 atoms): 100 to 359 s each on 32 vCPUs (AMD EPYC, AMD EPYC 9755, Intel Xeon).", "sketches of the reaction's routes from a model of springs: 3 s on 2 vCPUs (AMD EPYC).", "searches for saddles and their ends with a learned potential, and not DFT (243 atoms): 39 s on one shared H100.", "r²SCAN single point in our DFT code, 4 runs (243 atoms): 129 to 422 s each on 16 vCPUs (AMD EPYC, Intel Xeon, Intel Xeon 6975P-C).", "r²SCAN relaxation of a reaction's end in our DFT code, 5 runs (241 to 243 atoms): 330 to 437 s each on 16 vCPUs (AMD EPYC).", "r²SCAN elastic band in our DFT code, 2 runs (243 atoms): 1,721 to 1,746 s each on 32 vCPUs (AMD EPYC).", "r²SCAN single point with a search for lower states in our DFT code (243 atoms): 19 s on one H100.", "HSE06 relaxation in our DFT code (242 atoms): 32 s on one H200.", "HSE06 single point with a search for lower states in our DFT code (242 atoms): 48 s on one H200.", "HSE06 relaxation of a reaction's end in our DFT code, 2 runs (243 atoms): 26 to 27 s each on one H100.", "HSE06 elastic band in our DFT code (243 atoms): 9,251 s on 60 vCPUs (Intel Xeon).", "HSE06 single point with a search for lower states in our DFT code, 4 runs (241 to 243 atoms): 50 to 61 s each on one H100.", "HSE06 relaxation of a reaction's end in our DFT code (241 atoms): 31 s on one H200.", "HISS single point with a search for lower states in our DFT code, 4 runs (241 to 243 atoms): 61 to 64 s each on one H100.", "HISS single point with a search for lower states in our DFT code (242 atoms): 74 s on one H200.", "RPBE single point with a search for lower states in our DFT code, 3 runs (241 to 243 atoms): 111 to 274 s each on 32 vCPUs (AMD EPYC, AMD EPYC 9755).", "RPBE single point with a search for lower states in our DFT code, 2 runs (243 atoms): 16 to 17 s each on one H100.", "r²SCAN+rVV10 single point with a search for lower states in our DFT code, 4 runs (241 to 243 atoms): 139 to 438 s each on 32 vCPUs (AMD EPYC, AMD EPYC 9755, Intel Xeon).", "r²SCAN+rVV10 single point with a search for lower states in our DFT code (243 atoms): 17 s on one H100.", "LC-ωPBE single point with a search for lower states in our DFT code, 3 runs (243 atoms): 102 to 126 s each on one H100.", "LC-ωPBE single point with a search for lower states in our DFT code, 2 runs (241 to 242 atoms): 105 to 109 s each on one H200.", "r²SCAN displacements of hydrogen in our DFT code, 3 runs (243 atoms): 1,139 to 2,109 s each on 16 vCPUs (AMD EPYC 9755, AMD EPYC 9R45, Intel Xeon 6975P-C)."]}